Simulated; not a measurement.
{"step": "RhCl3* → RhCl2* + Cl*", "covered_by": "H*, 24 in the cell, or 15.2 a nm²", "face": "MnP-type RhSi(011)", "about": "Part of a network of reactions for the thermal atomic layer deposition of RhSi on itself. The slab was cut from the crystal at rev-vdW-DF2's lattice (a = 5.570, b = 3.107, c = 6.393 Å), and is 7.0 Å thick, with its lowest 50% of atoms held and Si outermost. In rev-vdW-DF2 it had the lowest surface energy of 38 endings of 9 low-index faces that aren't polar, each in its smallest cell, at chemical potentials midway between those of the film's equilibria with its two neighbouring solids. In rev-vdW-DF2's tests of this slab with Cl, CO and an adatom, a finer k-mesh than the energies' moved an energy of adsorption by up to 0.02 eV (1.2%), and more held layers by 0.05 eV (3.8%), where the percentages are of those energies' mean size. The film is taken to be this form of the crystal, though it may grow in another, or be amorphous.", "method": "Plane-wave PAW DFT in our DFT code. rev-vdW-DF2 made the structures and vibrations, from starts that learned potentials proposed, and r²SCAN+rVV10, optB88-vdW and RPBE are single points on those structures. optB88-vdW is close kin to rev-vdW-DF2, so their agreement shows little. RPBE has no dispersion, so it binds large fragments too weakly, to the slab and to each other. A star marks what is adsorbed. Energies are electronic, with no zero-point energy unless they say so. PET-MAD ran with D3 dispersion. The slab is Rh48Si48, with its lowest 48 atoms held, in a cell of 1.58 nm² by 25 Å, with a dipole correction. Its k-mesh is 2×2 shifted for structures and 2×2 shifted for energies, which are extrapolated from a Gaussian smearing of 0.2 eV. Each energy had a search for lower electronic states. rev-vdW-DF2's also tested for a magnet, and the other methods have spin only where it found one. In a bond or a structure the slab's atoms are marked (s) and the layer's (l), and z is from the slab's highest atom under the layer alone. Atoms count as bonded within 1.22 times the sum of their covalent radii plus 0.1 Å, and hollows of different stacking aren't told apart. Wavenumbers are with the slab held still, so by the reduced mass the stretch of a bond to one of its atoms is too low, by up to about half where that atom is much the lighter. The layer is held still too, so the stretch of a heavy atom's bond to one of its light atoms can be several times too low. The layer's copies are spectators, and whatever the equation names is added to them. Every structure has that same count, which stay whole on the slab but are arranged anew, and its energy is taken against the layer alone, as its own search arranged it, which needn't be the lowest way. What is added can squeeze the spectators into the rest of a small cell, which can cost more than on a wide face at this coverage. Only a metal atom that is added, bare or in a complex, may bond to spectators, and not if one of its ligands is their like. Any other bond to one counts as another species, and so as another step. Whether such a layer would form, or last at a process's temperature, isn't tested here. Each reactant and product is at its lowest found, in a cell of its own with the whole layer. But RhCl3* was sought by landing the free molecule, so a lower form may lie behind a barrier. A path may pass through such a form, and the values still count from the given one.", "the_layer_alone_in_rev-vdW-DF2": {"copies_by_their_bonds": {"H to 1 Rh": 16, "H to 1 Si": 8}}, "search": "The learned potential PET-MAD began 18 scans and 40 guesses with the bonds half made, tried tops in 64 further arrangements of the spectators, and refined the lowest. DFT tried 2 of its lowest paths, and a lower one may exist. Moves between sites, of the spectators too, are taken to be faster than the step.", "known_errors": ["Against 15 barriers of small molecules on Ru, Rh, Ir and NiAl, derived from measurements (three are those of functionals that match molecular beams, one of them RPBE), the mean absolute error was 0.41 eV (46% of the mean size) in rev-vdW-DF2, 0.50 (55%) in r²SCAN+rVV10, 0.35 (39%) in optB88-vdW and 0.16 (18%) in RPBE. On average rev-vdW-DF2 put the 7 from the gas 0.56 eV (77%) too low, the 5 splittings on the surface 0.29 eV (31%) too low and the 3 recombinations 0.28 eV (22%) too high. In rev-vdW-DF2, 29 differences between them of over 0.2 eV (0.87 on average) were 58% off, and 86% had the right sign. So rev-vdW-DF2 missed our pass mark (0.2 eV and 25%, with differences under 50% off and 85% right in sign). RPBE met it. Trends between faces are barely tested. No measured case had a halogen, a precursor or a large ligand, or was on Mo or a silicide.", "In all 26 whole reactions that were checked against tabulated enthalpies (of metal halides, carbonyls and RuO₄), all four methods put the way from the gaseous precursor to the film too far uphill, by a mean 1.6 to 1.9 eV a molecule (47% to 57% of the mean size). Their spread doesn't show this error, and how it's shared among the steps is unknown.", "That check is of clean faces. Among spectators only two values were checked, water's binding among O on Ru and CO's barrier to burning among O on Rh (with 0.44 of a layer, against the measured 0.5), and the mean absolute error was 0.18 eV (20% of the mean size) in rev-vdW-DF2, 0.33 (37%) in r²SCAN+rVV10, 0.18 (21%) in optB88-vdW and 0.27 (30%) in RPBE. These are too few for a pass.", "A lower arrangement may exist. A fragment that is no step's reactant has seldom had such a start.", "Of 161 random states and tops on covered faces, a search twice as long from another seed found one lower by over 0.1 eV for 29 (18%), by 1.12 eV at most, and only a higher one for 25. It found one for 1 of the 2 that had none.", "In 14 random cases with no spin in the narrower cells, VASP's r²SCAN+rVV10 gave the saddles' heights over their two ends within 0.008 eV of this program's on average (1.0% of their mean size), and 0.04 eV at worst."], "outcome": "The top is a saddle that was converged on DFT's forces, with a negative curvature along its mode. DFT relaxations from its two sides gave the structures before and after it. Those could stop at 0.05 eV/Å, so either may be a shelf and no true minimum.", "top_above_the_reactants_eV": {"covered": {"rev-vdW-DF2": 0.71, "r²SCAN+rVV10": 0.73, "optB88-vdW": 0.75, "RPBE": 0.96, "range": "0.25 eV, 32% of their mean size (0.04 eV without RPBE)"}, "clean": {"r²SCAN+rVV10": 0.46, "optB88-vdW": 0.39, "RPBE": 0.5}}, "top_above_the_free_molecule_eV": {"covered": {"rev-vdW-DF2": -2.91, "r²SCAN+rVV10": -3.0, "optB88-vdW": -2.78, "RPBE": -1.41, "range": "1.59 eV, 63% of their mean size (0.22 eV without RPBE)", "signs": "agree"}, "clean": {"rev-vdW-DF2": -4.41, "r²SCAN+rVV10": -4.51, "optB88-vdW": -4.44, "RPBE": -2.88}}, "rise_of_the_top_from_the_clean_face_eV": {"r²SCAN+rVV10": 1.51, "optB88-vdW": 1.66, "RPBE": 1.47, "signs": "agree"}, "entrance": "PET-MAD pressed the molecule through the layer onto the slab and lifted it off in several ways, and DFT relaxed only the highest point of the lowest one or two, with the height of its centre held and springs that keep its bonds from stretching far, which can raise it. A point whose layer then moved by over 0.8 Å is passed over, so the easiest way in may be lower. It lay 3.9 Å from the slab, and at -0.68 eV against the free molecule in rev-vdW-DF2. So no clear barrier over the gas was seen, but the potential may hide one further in.", "rates": {"about": "By transition-state theory, at kT/h over the highest in free energy of the top and the two sides, with no tunnelling, diffusion or count of equivalent paths. Where two fragments meet, a constant is per site, and is to be multiplied by both coverages. The adsorbate's atoms vibrate harmonically on a rigid slab, with imaginary modes and those under 50 cm⁻¹ raised to that, which understates the entropy of what is loosely bound. They leave out the layer's own vibrations and the entropy of its arrangements. The products apart have no energy here, so no rise to them is counted.", "°C": [200, 300, 400], "forward": {"rev-vdW-DF2_zero_point_change_to_the_top_eV": -0.01, "rev-vdW-DF2_prefactor_over_the_top_at_300_°C_per_s": "1.2e+12", "log10_rate_constant_per_s": {"rev-vdW-DF2": [4.6, 5.9, 6.9], "r²SCAN+rVV10": [4.4, 5.7, 6.7], "optB88-vdW": [4.2, 5.6, 6.6], "RPBE": [1.9, 3.7, 5.0], "range": [2.7, 2.2, 1.9], "range_without_RPBE": [0.4, 0.3, 0.3]}}, "from_the_gas": {"about": "Of an ideal gas that is trapped at every collision, and then either leaves or takes this step, on 15 sites a nm². It assumes a free way to where the path begins, which may be a ready hole in the layer, so the real chance may be orders of magnitude lower.", "collisions_per_site_and_s_at_10_Pa": [5600.0, 5100.0, 4700.0], "log10_chance_per_collision_if_the_way_in_is_free": {"rev-vdW-DF2": [0.0, 0.0, 0.0], "r²SCAN+rVV10": [0.0, 0.0, 0.0], "optB88-vdW": [0.0, 0.0, 0.0], "RPBE": [0.0, 0.0, 0.0], "range": [0.0, 0.0, 0.0], "range_without_RPBE": [0.0, 0.0, 0.0]}}}, "in_rev-vdW-DF2": {"apart": {"RhCl3*": "Rh to 1 Rh and 1 Si; Cl to 1 Si; Rh to a spectator's H"}, "along_the_path": {"before": {"eV_against_the_top_on_the_structures_mesh": -0.61, "parting_Rh1–Cl2_Å": 2.4, "bonded": "Rh to 2 Rh and 2 Si; Cl to 1 Rh; Cl to 1 Si; Rh to a spectator's H (×2)"}, "top": {"eV_against_the_top_on_the_structures_mesh": 0.0, "parting_Rh1–Cl2_Å": 3.26, "bonded": "Rh to 2 Rh and 2 Si; Cl to 1 Rh and 1 Si; Cl to 1 Si; Rh to a spectator's H (×2)"}, "after": {"eV_against_the_top_on_the_structures_mesh": -1.29, "parting_Rh1–Cl2_Å": 5.35, "bonded": "Rh to 2 Rh and 2 Si; Cl to 1 Si (×2); Cl to 1 Rh; Rh to a spectator's H (×2)"}}, "at_the_top": {"bonds_to_the_slab_Å": {"Rh1–Si(s)": [2.49, 2.76], "Rh1–Rh(s)": [2.72, 2.83], "Cl2–Si(s)": [2.39], "Cl2–Rh(s)": [2.52], "Cl4–Si(s)": [2.21]}, "own_bonds_Å": {"Rh1–Cl3": 2.32, "Rh1–Cl4": 2.43}, "bader_charge_e": -1.28, "bader_charges_e": {"Rh1": 0.29, "Cl2": -0.54, "Cl3": -0.45, "Cl4": -0.58}, "work_function_eV": {"the_layer_alone": 5.16, "with_it": 5.61}, "wavenumbers_cm-1": "52 80 98 113 123 151 156 189 203 210 290 326", "to_the_nearest_spectators_Å": ["Rh1–H(l) 1.59", "Rh1–H(l) 1.70", "Cl2–H(l) 2.59"], "structure_Å": "Rh1 0.00 0.00 1.08; Cl2 2.72 1.75 1.51; Cl3 0.93 -0.72 3.08; Cl4 -1.34 1.69 2.21; Si(s) 0.33 0.60 -1.59; Rh(s) 1.04 -1.62 -1.00; Rh(s) -1.66 -0.67 -0.97; Si(s) -1.45 1.72 0.01; Rh(s) 2.57 0.94 -0.87; Si(s) 4.67 2.09 0.18; H(l) -1.27 -0.94 0.93; H(l) 0.76 -1.47 0.70; H(l) 0.72 3.06 0.50"}}, "doubts": ["Some of these results are doubtful; see the notes after them."], "notes_on_the_results": {"doubts": ["In rev-vdW-DF2 2 of 6 starts of RhCl3* didn't stay as they were. The lowest of those became RhCl2* + Cl*, 0.04 eV above the given state, which may be short-lived.", "In rev-vdW-DF2 1 of 5 starts of RhCl3* on the clean face didn't stay as they were. The lowest of those became RhCl2* + Cl*, 0.15 eV below the given state, which may be short-lived.", "On PET-MAD 79 of 112 starts of RhCl3* on the clean face broke up, so it may split as it lands. Its state is only the lowest that stayed whole.", "On a rigid slab the saddle has no imaginary mode, so its lowest one is left out of the rates."]}, "run_times": ["a search for a fragment's layers with the learned potential PET-MAD (134 atoms): 4,256 s on 16 vCPUs (AMD EPYC).", "anneals by molecular dynamics, and relaxations with a learned potential, and not DFT (120 atoms): 114 s on one shared H100.", "relaxations with a learned potential, and not DFT (120 atoms): 1 s on one shared H100.", "rev-vdW-DF2 relaxation of a slab in our DFT code, 4 runs (120 atoms): 76 to 136 s each on 16 vCPUs (AMD EPYC).", "rev-vdW-DF2 single point on a slab in our DFT code, with a search for lower electronic states, 4 runs (120 to 124 atoms): 27 to 575 s each on 16 vCPUs (AMD EPYC, Intel Xeon).", "a search for a fragment's poses with the learned potential PET-MAD (100 atoms): 780 s on 16 vCPUs (AMD EPYC).", "a search for a step's saddles with the learned potential PET-MAD, 2 runs (100 to 124 atoms): 671 to 2,764 s each on 16 vCPUs (AMD EPYC, Intel Xeon).", "a search for a fragment's poses among spectators with the learned potential PET-MAD (124 atoms): 1,540 s on 16 vCPUs (Intel Xeon).", "rev-vdW-DF2 search for a saddle and its ends in our DFT code, with the learned potential PET-MAD choosing the steps (124 atoms): 1,310 s on 16 vCPUs (Intel Xeon).", "r²SCAN+rVV10 single point on a slab in our DFT code, with a search for lower electronic states, 2 runs (120 to 124 atoms): 136 to 201 s each on 16 vCPUs (AMD EPYC, Intel Xeon).", "optB88-vdW single point on a slab in our DFT code, with a search for lower electronic states, 2 runs (120 to 124 atoms): 45 to 82 s each on 16 vCPUs (AMD EPYC, Intel Xeon).", "RPBE single point on a slab in our DFT code, with a search for lower electronic states, 2 runs (120 to 124 atoms): 25 to 65 s each on 16 vCPUs (AMD EPYC, Intel Xeon).", "rev-vdW-DF2 force constants of an adsorbate by finite differences in our DFT code (124 atoms): 602 s on 16 vCPUs (Intel Xeon)."]}